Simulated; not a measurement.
{"material": "amorphous SiO₂/largely crystalline HfO₂ with an oxide layer of 75% Ge and 25% Sc", "family": "dipole layers between amorphous silica and largely crystalline hafnia", "design": {"dopant": "Ge", "codopant": "Sc", "share": 25}, "added_cations_1e14_per_cm2": {"Ge": 5.44, "Sc": 1.81}, "method": "Learned potentials made this structure. NEP89 quenched the two films, and PET-MAD relaxed them, and then, with every mass set to 25 u, melted the middle of the stack at 5000 K, held it at 3200 K for 4.5 ps, cooled it to 1400 K in 9 ps and then to 100 K, and relaxed it. r²SCAN at 500 eV (PAW, Γ point, dipole correction) then relaxed it for up to 12 steps, towards 0.12 eV/Å. Atoms tagged 0 stayed where the potentials put them, and those tagged 2 moved as one body. The undoped stacks' and crystalline oxides' values were calculated beforehand in the DFT code, with the same PAW files. A threshold shift is the vacuum step of a blank, which is the same stack with a layer of HfO₂, less this stack's.", "check_against_measurements": "This method missed its check: for six elements, differences between mean shifts were 0.32 V off, where 0.25 was allowed and predicting no change gives 0.44. That supports a large change's direction, and not its size. The other quantities are unchecked. No measured shift was compared for Ge. Measured with Sc alone, in other stacks: −0.05 V for a whole film of its oxide, with fixed charge taken out (Adachi et al., ECS Transactions 11(4), 157, 2007).", "limits": "There is no silicon channel, gate metal or fixed charge, and the layer was put at the interface by hand. The potentials have no explicit long-range electrostatics. PET-MAD's energies favour large dipoles more than r²SCAN's do, so it probably exaggerates differences between layers. The slab's free faces can set its gap. The melt's height is fixed by an assumed volume for each oxide, which the added thickness mostly repeats.", "note": "This is one small glass. Its step scatters from glass to glass by 0.6 to 1.2 V, depending on the layer, so only the mean of many is a prediction. A state's shares are as the DFT code divides it among the atoms, and another division would give other shares.", "zero_of_the_shifts": "The blank only adds HfO₂ to HfO₂, which should shift nothing, yet its vacuum step lies 0.26 ± 0.05 V from that of the stack with no layer, for an unknown cause. So the zero of these shifts is unsure by about that much, and those from the blank were mostly more negative than the measured ones. This layer's mean shift is negative from the blank and positive from the stack with no layer, so the calculation doesn't show which way it moves a threshold.", "threshold_shift_of_all_cells_V": {"mean": -0.176, "standard_error": 0.079, "cells": 125, "mean_from_the_stack_with_no_layer": 0.093}, "r2SCAN": {"vacuum_step_hafnia_less_silica_eV": -1.683, "slab_gap_eV": 3.739, "highest_filled_state_shares": {"O": 0.96, "Si": 0.0, "Hf": 0.02, "Sc": 0.01, "Ge": 0.01}, "lowest_empty_state_shares": {"O": 0.48, "Si": 0.01, "Hf": 0.33, "Sc": 0.0, "Ge": 0.18}, "threshold_shift_V": 0.732, "largest_force_left_eV_per_angstrom": 0.164, "dopants": {"Ge": {"effective_coordination_number": 4.35, "oxygen_bond_angstrom": 1.796, "share_of_its_oxygens_on_Si": 0.38, "share_of_its_oxygens_on_Hf": 0.5}, "Sc": {"effective_coordination_number": 4.39, "oxygen_bond_angstrom": 2.044, "share_of_its_oxygens_on_Si": 0.44, "share_of_its_oxygens_on_Hf": 0.33}}, "Si_O_Si_bridges": 41, "oxygens_on_one_Si": 13, "O_O_bonds": 0}, "structure_from_the_learned_potentials": {"cell_angstrom": [10.5, 10.5, 29.0], "elements": "O O O O Si O O Si O O O Si O O Si O O Si O O O O O O O O O O Si O Si O Si O O Si O Si O O O O Si O Si O O Si O O Si Si Si O O Si O O O O O Si Si O Si Si O Si Si Si O O O O O O O O O O Hf Hf Hf Hf Hf O Hf O O Hf Hf O O O O O O O O Hf O O O Hf Hf O Hf O O Hf Hf O Hf O O Hf O O O O O O Hf O O Hf Hf Hf O O Hf Hf Hf O Hf O O O O O O O O O O O O Sc O O O O Ge Ge Ge Ge O O O Ge O Ge O O O Sc O", "tags": "01000010101100001000110010110110011101110110101010101000111111100011011021212121222121112212122222112212122111122221211112211211211122221111122111111111111111111111111", "positions_angstrom": [[1.927, 1.31, 7.714], [8.796, 8.284, 14.942], [3.949, 4.829, 5.943], [0.362, 1.265, 5.593], [1.901, 1.433, 6.081], [4.692, 8.739, 5.459], [9.102, 5.738, 14.393], [2.369, 4.428, 6.073], [0.983, 3.121, 17.909], [0.579, 6.617, 7.517], [3.09, 6.408, 11.163], [7.521, 5.583, 13.992], [9.398, 4.539, 7.294], [5.057, 4.369, 8.144], [8.849, 8.543, 6.139], [2.846, 0.21, 5.567], [0.785, 9.729, 12.121], [0.757, 1.27, 8.831], [10.086, 7.746, 5.418], [2.122, 8.178, 5.938], [8.678, 9.901, 12.737], [10.055, 7.606, 12.763], [7.41, 8.107, 5.506], [7.438, 3.297, 8.519], [6.017, 2.268, 10.15], [5.612, 6.641, 6.753], [4.712, 7.867, 9.452], [5.237, 9.285, 14.03], [5.364, 5.053, 6.713], [2.268, 3.834, 10.813], [3.006, 1.922, 14.49], [6.166, 9.104, 7.577], [8.04, 3.655, 7.042], [2.043, 1.404, 15.656], [0.1, 4.917, 9.634], [8.308, 8.641, 9.339], [9.86, 1.13, 8.026], [9.752, 9.023, 12.002], [2.111, 2.766, 13.4], [0.398, 2.335, 9.952], [2.357, 2.89, 5.52], [7.446, 10.09, 9.708], [9.833, 7.196, 14.323], [6.804, 4.389, 6.232], [0.69, 3.772, 10.664], [1.598, 4.3, 7.529], [7.512, 5.906, 12.394], [5.981, 8.136, 6.269], [5.84, 0.176, 11.825], [1.528, 5.65, 5.318], [5.26, 0.257, 13.34], [9.491, 1.085, 6.439], [6.11, 3.726, 9.314], [8.904, 10.156, 5.987], [3.611, 9.394, 7.765], [0.962, 7.053, 6.0], [6.697, 6.672, 14.884], [9.592, 8.795, 10.366], [7.51, 7.345, 9.978], [1.406, 10.465, 9.67], [6.293, 5.003, 10.301], [6.218, 0.62, 10.31], [6.724, 6.382, 11.065], [8.875, 8.168, 7.713], [4.966, 9.235, 8.656], [0.256, 5.11, 8.032], [5.481, 7.242, 11.713], [4.095, 7.579, 10.923], [3.306, 9.262, 6.166], [1.848, 9.736, 10.977], [4.956, 0.104, 9.454], [8.444, 2.309, 6.219], [2.659, 6.688, 23.62], [2.704, 2.995, 19.772], [2.654, 1.438, 23.622], [4.693, 5.662, 18.113], [6.156, 9.128, 23.678], [3.04, 9.262, 16.071], [4.404, 1.478, 21.668], [7.636, 4.967, 18.117], [9.657, 5.316, 22.148], [4.407, 2.731, 23.252], [0.908, 7.98, 23.25], [9.665, 4.136, 18.343], [7.905, 7.98, 23.25], [1.147, 8.498, 18.386], [0.695, 6.903, 19.539], [9.718, 2.932, 19.941], [7.906, 1.48, 21.667], [0.907, 2.73, 23.251], [1.034, 1.824, 19.606], [2.657, 9.128, 23.682], [9.8, 0.343, 19.981], [0.908, 4.202, 21.862], [0.903, 1.479, 21.666], [2.657, 3.879, 23.68], [9.655, 6.684, 23.62], [7.904, 6.73, 21.665], [10.397, 3.831, 12.114], [2.652, 9.88, 17.894], [6.155, 6.687, 23.62], [9.657, 3.876, 23.673], [2.694, 0.423, 19.924], [2.659, 0.066, 22.153], [9.8, 9.614, 18.239], [6.156, 1.438, 23.622], [6.156, 5.317, 22.149], [4.515, 3.303, 18.102], [6.036, 0.371, 19.992], [7.88, 6.788, 19.374], [4.454, 1.738, 19.519], [7.906, 9.453, 21.862], [6.157, 0.067, 22.152], [9.657, 9.124, 23.673], [6.157, 3.878, 23.677], [8.073, 1.583, 19.497], [4.404, 6.728, 21.663], [5.434, 8.034, 16.637], [3.867, 8.609, 18.828], [0.92, 0.551, 18.004], [8.922, 2.351, 17.632], [4.406, 4.201, 21.863], [4.406, 7.979, 23.25], [7.878, 10.396, 18.42], [3.733, 0.811, 13.496], [7.907, 2.731, 23.251], [4.539, 6.97, 19.593], [6.03, 9.63, 18.116], [4.407, 9.451, 21.863], [9.538, 5.55, 19.985], [0.074, 1.736, 16.217], [2.677, 4.48, 18.174], [9.658, 0.066, 22.15], [0.91, 9.453, 21.864], [2.657, 5.316, 22.15], [7.906, 4.203, 21.861], [6.295, 8.071, 19.482], [9.6, 1.543, 14.537], [6.162, 5.53, 20.075], [0.693, 5.56, 18.113], [3.545, 7.077, 14.456], [9.657, 1.434, 23.623], [0.906, 6.727, 21.666], [6.432, 2.857, 19.494], [4.248, 2.841, 15.074], [8.099, 7.691, 17.515], [4.937, 3.778, 12.587], [8.482, 10.495, 14.693], [0.202, 3.704, 15.367], [3.228, 9.023, 11.209], [0.689, 7.184, 15.223], [9.473, 8.046, 19.63], [5.642, 3.08, 13.994], [5.953, 4.369, 18.596], [7.275, 7.984, 15.955], [4.324, 8.415, 15.285], [9.748, 10.293, 16.365], [2.648, 5.893, 19.84], [4.494, 0.482, 17.886], [2.128, 6.199, 15.05], [2.649, 5.202, 16.336], [0.65, 3.752, 13.717], [7.002, 9.767, 16.1], [6.282, 1.377, 14.019], [1.721, 5.266, 13.591], [3.239, 4.703, 12.192], [6.996, 4.101, 14.43]]}, "structure_after_r2SCAN": {"cell_angstrom": [10.5, 10.5, 29.0], "elements": "O O O O Si O O Si O O O Si O O Si O O Si O O O O O O O O O O Si O Si O Si O O Si O Si O O O O Si O Si O O Si O O Si Si Si O O Si O O O O O Si Si O Si Si O Si Si Si O O O O O O O O O O Hf Hf Hf Hf Hf O Hf O O Hf Hf O O O O O O O O Hf O O O Hf Hf O Hf O O Hf Hf O Hf O O Hf O O O O O O Hf O O Hf Hf Hf O O Hf Hf Hf O Hf O O O O O O O O O O O O Sc O O O O Ge Ge Ge Ge O O O Ge O Ge O O O Sc O", "tags": "01000010101100001000110010110110011101110110101010101000111111100011011021212121222121112212122222112212122111122221211112211211211122221111122111111111111111111111111", "positions_angstrom": [[1.927, 1.31, 7.714], [9.16, 8.649, 14.753], [3.949, 4.829, 5.943], [0.362, 1.265, 5.593], [1.901, 1.433, 6.081], [4.692, 8.739, 5.459], [9.311, 6.023, 14.323], [2.369, 4.428, 6.073], [1.362, 3.617, 17.665], [0.579, 6.617, 7.517], [3.196, 6.382, 11.096], [7.738, 5.858, 13.919], [9.398, 4.539, 7.294], [5.057, 4.369, 8.144], [8.849, 8.543, 6.139], [2.846, 0.21, 5.567], [0.928, 9.833, 12.076], [0.757, 1.27, 8.831], [10.086, 7.746, 5.418], [2.122, 8.178, 5.938], [8.9, 10.242, 12.587], [10.088, 7.774, 12.534], [7.41, 8.107, 5.506], [7.438, 3.297, 8.519], [5.966, 2.33, 10.089], [5.612, 6.641, 6.753], [4.758, 7.853, 9.426], [5.6, 9.48, 13.881], [5.364, 5.053, 6.713], [2.351, 3.771, 10.69], [3.351, 2.118, 14.461], [6.166, 9.104, 7.577], [8.04, 3.655, 7.042], [2.483, 1.604, 15.73], [0.136, 4.932, 9.625], [8.35, 8.75, 9.273], [9.86, 1.13, 8.026], [9.868, 9.232, 11.852], [2.347, 2.879, 13.419], [0.392, 2.336, 9.942], [2.357, 2.89, 5.52], [7.508, 10.216, 9.558], [10.073, 7.449, 14.125], [6.804, 4.389, 6.232], [0.766, 3.779, 10.609], [1.598, 4.3, 7.529], [7.679, 6.012, 12.305], [5.981, 8.136, 6.269], [6.099, 0.314, 11.744], [1.528, 5.65, 5.318], [5.595, 0.471, 13.259], [9.491, 1.085, 6.439], [6.127, 3.786, 9.3], [8.904, 10.156, 5.987], [3.611, 9.394, 7.765], [0.962, 7.053, 6.0], [6.986, 7.051, 14.734], [9.661, 9.005, 10.239], [7.587, 7.475, 9.966], [1.492, 10.493, 9.648], [6.389, 5.099, 10.225], [6.286, 0.703, 10.198], [6.824, 6.465, 11.013], [8.875, 8.168, 7.713], [4.966, 9.235, 8.656], [0.256, 5.11, 8.032], [5.581, 7.291, 11.692], [4.184, 7.571, 10.914], [3.306, 9.262, 6.166], [1.993, 9.784, 10.939], [4.979, 0.094, 9.473], [8.444, 2.309, 6.219], [3.039, 7.306, 23.316], [3.091, 3.579, 19.489], [3.035, 2.057, 23.319], [5.018, 6.215, 17.846], [6.537, 9.746, 23.375], [3.39, 9.543, 15.816], [4.784, 2.096, 21.365], [8.012, 5.521, 17.815], [10.038, 5.935, 21.845], [4.787, 3.349, 22.949], [1.288, 8.598, 22.946], [10.056, 4.702, 18.003], [8.286, 8.599, 22.946], [1.508, 9.058, 18.082], [1.09, 7.468, 19.225], [10.072, 3.512, 19.613], [8.286, 2.099, 21.364], [1.288, 3.348, 22.947], [1.407, 2.389, 19.343], [3.038, 9.747, 23.378], [10.122, 0.907, 19.718], [1.289, 4.82, 21.558], [1.283, 2.098, 21.363], [3.038, 4.498, 23.376], [10.036, 7.303, 23.317], [8.284, 7.348, 21.362], [10.525, 3.899, 12.06], [2.991, 10.474, 17.486], [6.536, 7.305, 23.316], [10.038, 4.494, 23.37], [3.071, 1.018, 19.607], [3.04, 0.685, 21.85], [10.113, 10.121, 18.006], [6.537, 2.056, 23.319], [6.537, 5.935, 21.846], [4.917, 3.854, 17.805], [6.404, 0.958, 19.688], [8.258, 7.343, 19.103], [4.828, 2.297, 19.201], [8.287, 10.072, 21.559], [6.537, 0.685, 21.849], [10.038, 9.743, 23.37], [6.538, 4.497, 23.373], [8.425, 2.147, 19.2], [4.785, 7.346, 21.36], [5.824, 8.472, 16.442], [4.246, 9.231, 18.505], [1.191, 1.053, 17.813], [9.289, 2.862, 17.344], [4.787, 4.82, 21.559], [4.787, 8.597, 22.947], [8.223, 10.952, 18.12], [4.074, 1.011, 13.479], [8.288, 3.349, 22.947], [4.9, 7.591, 19.28], [6.367, 10.177, 17.809], [4.787, 10.07, 21.56], [9.933, 6.121, 19.658], [0.455, 2.216, 16.14], [3.082, 5.035, 17.925], [10.039, 0.685, 21.847], [1.291, 10.071, 21.56], [3.038, 5.934, 21.846], [8.287, 4.821, 21.558], [6.673, 8.643, 19.185], [10.248, 2.072, 14.186], [6.534, 6.116, 19.766], [1.109, 6.095, 17.819], [3.825, 7.318, 14.213], [10.038, 2.053, 23.319], [1.286, 7.346, 21.362], [6.814, 3.442, 19.218], [4.574, 3.061, 15.009], [8.51, 8.233, 17.271], [5.158, 3.941, 12.488], [8.879, 10.959, 14.452], [0.505, 4.13, 15.342], [3.331, 9.02, 11.207], [1.001, 7.451, 14.885], [9.854, 8.608, 19.39], [5.917, 3.328, 13.893], [6.329, 4.942, 18.302], [7.616, 8.428, 15.715], [4.639, 8.607, 15.083], [10.08, 10.826, 16.082], [3.022, 6.511, 19.558], [4.859, 1.046, 17.552], [2.384, 6.379, 14.708], [3.006, 5.492, 16.035], [0.713, 3.664, 13.66], [7.382, 10.226, 15.797], [6.628, 1.645, 13.86], [1.899, 5.332, 13.39], [3.34, 4.651, 12.068], [7.192, 4.402, 14.428]]}, "run_times": ["melt and quench of 2 cells with the learned potential PET-MAD, 64 runs (167 atoms): 2,068 to 11,118 s each on 4 vCPUs (AMD EPYC, Intel Xeon).", "r²SCAN relaxation, 128 runs (167 atoms): 99 to 1,210 s each on 16 vCPUs (AMD EPYC, Intel Xeon).", "HSE06 single point, 4 runs (167 atoms): 429 to 736 s each on 16 vCPUs (AMD EPYC)."]}